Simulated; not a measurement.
{"formula": "SrHfTiIr2", "space_group": "I-4m2", "property": "relaxed structure and formation energy", "method": {"name": "r²SCAN", "program": "dft", "known_error": "On alloys and other crystals with few anions or none in our tests, it missed measured formation enthalpies by 0.05 eV per atom and volumes by 1.5% on average. Its competing phases and elements may have used any of our builds. Put on one zero, their energies agreed within 0.13 meV per atom in nine of ten, but about one magnetic run in fifty ended in another state."}, "notes": ["A learned potential took the relaxation's first steps, and DFT finished it. No distortion of lower symmetry was looked for, except any that an order of spins or orbitals brings, so the crystal may be unstable against one.", "The values with spin–orbit coupling rest on a further run, with no atom moved. All the others leave it out.", "The hull is built from a list of measured and predicted phases of these elements, in the same method. Most of those were relaxed by a learned potential and then loosely by DFT, which in a few left the potential's cell as it was.", "In our tests the cohesive energies of 22 transition metals missed by 0.4 eV per atom on average, and a compound carries its elements' errors in proportion.", "The states at the Fermi level are averaged over about 0.1 eV.", "Our list of phases has no other structure of this formula, so none was compared."], "structure": {"cell": {"a": 4.385, "c": 11.168}, "sites": [["Sr", "2a", 0, 0, 0], ["Hf", "2c", 0, 0.5, 0.25], ["Ti", "2d", 0, 0.5, 0.75], ["Ir", "4e", 0, 0, 0.3799]], "relaxed_in": "r²SCAN", "before_relaxation": {"source": "a calculated one from the Alexandria database", "space_group": "I-4m2", "cell": {"a": 4.4, "c": 11.237}, "sites": [["Sr", "2a", 0, 0, 0], ["Hf", "2c", 0, 0.5, 0.25], ["Ti", "2d", 0, 0.5, 0.75], ["Ir", "4e", 0, 0, 0.3793]]}}, "values": {"formation_energy_eV_per_atom": -0.746, "energy_above_hull_meV_per_atom": 70, "cohesive_energy_eV_per_atom": 6.16, "band_gap_eV": 0.0, "states_at_fermi_level_per_eV_per_atom": 0.77, "unenhanced_sommerfeld_coefficient_mJ_per_K2_per_mol_of_atoms": 1.81, "density_g_per_cm3": 10.8, "volume_Å3_per_atom": 21.47, "magnetic_order": "none", "formation_energy_with_spin_orbit_eV_per_atom": -0.747, "band_gap_with_spin_orbit_eV": 0.0, "states_at_fermi_level_with_spin_orbit_per_eV_per_atom": 0.71, "dimensions_of_bonding": 3, "is_polar": false, "nearest_neighbours_Å": {"Hf–Ir": 2.63, "Ti–Ir": 2.63, "Sr–Ir": 3.38}, "neighbours": {"Sr": "8 Ir at 3.38 Å, 4 Hf at 3.55 Å and 4 Ti at 3.55 Å", "Hf": "4 Ir at 2.63 Å, 4 Ti at 3.10 Å and 4 Sr at 3.55 Å [distorted cuboctahedron]", "Ti": "4 Ir at 2.63 Å, 4 Hf at 3.10 Å and 4 Sr at 3.55 Å [distorted cuboctahedron]", "Ir": "2 Hf at 2.63 Å, 2 Ti at 2.63 Å, 1 Ir at 2.68 Å and 4 Sr at 3.38 Å"}, "lowest_mixture_of_other_formulas": [{"formula": "Hf2TiIr3", "space_group": "Immm", "share_of_atoms": 0.6, "formation_energy_eV_per_atom": -1.041, "structure_is_by_analogy": true}, {"formula": "TiIr", "space_group": "Cmmm", "share_of_atoms": 0.2, "formation_energy_eV_per_atom": -0.957, "structure_is_from": "OQMD"}, {"formula": "Sr", "share_of_atoms": 0.2}], "energy_above_that_mixture_meV_per_atom": 70}, "notes_on_the_results": {"notes": ["The formation energy is relative to fcc Sr (ferromagnetic in r²SCAN, unlike the real metal; the moments lower that metal by about 8 meV per Sr atom), hcp Hf, ω-Ti (lower in r²SCAN than its usual form) and fcc Ir.", "No lower state came from starting with parallel or opposed spins."]}, "run_times": {"relaxation_and_ground_state": ["The learned potential PET-MAD, first guess at the structure, which DFT may not use (5 atoms): 15 s on 4 vCPUs (Intel Xeon).", "r²SCAN single point, 14 runs: from 8 s (5 atoms, 288 k-points, light settings) to 42 s (10 atoms, 144 k-points, spin-polarised, light settings) on 4 vCPUs (AMD EPYC), summing to 4.0 min.", "r²SCAN single point (10 atoms, 144 k-points, spin-polarised, light settings): 15 s on 16 vCPUs (AMD EPYC).", "r²SCAN relaxation (5 atoms, 400 k-points, 6 steps): 22 s on 4 vCPUs (AMD EPYC).", "r²SCAN single point with band energies (5 atoms, 400 k-points, bands at 184 k-points): 33 s on 4 vCPUs (AMD EPYC).", "r²SCAN single point with density of states (5 atoms, 243 k-points, 1,944-point k-mesh for the density of states): 16 s on 4 vCPUs (AMD EPYC).", "r²SCAN+SOC single point with density of states (5 atoms, 243 k-points, 1,944-point k-mesh for the density of states): 21 s on 16 vCPUs (AMD EPYC).", "Together these used 31 vCPU-minutes."]}}